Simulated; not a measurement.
{"formula": "MnPS3", "space_group": "P-31m", "property": "band gap", "method": {"name": "HSE06, without phonons or spin–orbit coupling", "program": "dft", "known_error": "In our tests on eight chalcogenides of divalent manganese, HSE06 missed the measured gap by 0.3 eV on average, and was about 1 eV too narrow in the one oxide."}, "notes": ["Whether the gap is direct is judged in the zone of the magnetic cell, which is twice as large as the crystal's primitive cell and folds its bands.", "Excitations within a partly filled d shell can absorb light far below this gap.", "The remaining notes are on the crystal's structure and ground state.", "r²SCAN+rVV10 can choose the wrong magnetic order, or give one to a crystal that really has none."], "structure": {"cell": {"a": 6.029, "c": 6.502}, "sites": [["Mn", "2c", "1/3", "2/3", 0], ["P", "2e", 0, 0, 0.1691], ["S", "6k", 0.3257, 0, 0.2486]], "relaxed_in": "r²SCAN+rVV10", "starting_structure": "a calculated one from the Open Quantum Materials Database"}, "values": {"band_gap_eV": 2.94, "gap_type": "direct", "least_direct_gap_eV": 2.94}, "measured": ["Measured on MnPS3 (monoclinic, C2/m): band gap 3.0 eV.", "Measured on MnPS3 (layered MPS3 structure, C2/m): band gap 2.94 eV (5 K, optical).", "Measured on MnPS3 (C2/m): band gap 3.0 eV.", "Measured on MnPS3 (C2/m): optical gap 2.94 eV (with localised transitions between d levels at lower energies, at 5 K).", "Measured on MnPS3 (monoclinic, C2/m): optical gap 3.0 eV."], "ground_state": {"method": "r²SCAN+rVV10", "program": "dft", "energy_above_hull_meV_per_atom": 0, "band_gap_eV": 1.92, "magnetic_order": "antiferromagnetic"}, "run_times": {"this_property": ["HSE06 single point with band energies (20 atoms, 32 k-points, bands at 3 k-points, spin-polarised): 5.0 min on 16 vCPUs (AMD EPYC)."]}}